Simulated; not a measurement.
{"material": "amorphous Si₇₁Zr₂₃P₆ oxide", "nominal_atomic_percent": {"O": 67.0, "P": 1.98, "Si": 23.43, "Zr": 7.59}, "how_its_cells_were_made": "The learned potential PET-MAD-S 1.6 cooled 6 melts of about 100 atoms (starting temperature 3800 to 4500 K) at 85 to 98 K/ps, with its pressure corrected to DFT's, to 45% of their starting temperature, and then to 300 K in a few ps. VASP, in r²SCAN+rVV10 without spin, then relaxed each glass's atoms and volume at 0 K. Springs kept the hot anions from pairing. So fast a quench leaves more disorder than a real glass has, and the composition may really crystallise or unmix.", "cell": "Number 5 of 6. One cell's values scatter about the glass's.", "atoms_in_the_cell": {"O": 67, "P": 2, "Si": 23, "Zr": 8}, "structure": {"method": "A learned potential's quench, last relaxed in r²SCAN+rVV10 by our DFT code.", "cubic_cell_side_angstrom": 11.18, "positions_angstrom": {"O": [[10.22, 0.98, 0.88], [10.4, 9.93, 8.04], [3.35, 9.14, 5.2], [3.89, 8.08, 9.53], [5.3, 5.12, 8.75], [2.5, 9.39, 2.74], [9.37, 3.15, 10.18], [6.83, 4.34, 5.15], [0.67, 0.82, 8.69], [0.59, 2.27, 4.39], [2.42, 5.99, 9.01], [10.73, 0.8, 6.34], [3.93, 7.26, 1.95], [1.75, 7.24, 11.03], [9.23, 1.07, 8.48], [1.53, 1.43, 1.97], [0.74, 10.15, 0.79], [7.93, 7.52, 8.49], [0.75, 9.48, 4.7], [6.69, 0.56, 7.83], [4.3, 5.13, 3.52], [5.09, 9.49, 2.75], [10.25, 4.43, 8.26], [4.64, 10.84, 9.72], [3.8, 4.28, 5.86], [0.99, 7.08, 2.39], [3.48, 10.76, 7.21], [10.97, 5.14, 10.59], [3.04, 2.83, 3.72], [7.36, 9.44, 3.86], [10.71, 4.97, 2.55], [1.76, 5.1, 4.11], [8.82, 5.64, 6.61], [5.56, 10.55, 5.72], [3.9, 9.43, 0.48], [9.58, 7.02, 1.07], [7.59, 0.72, 5.1], [5.84, 5.46, 1.5], [7.77, 3.49, 7.74], [1.38, 8.53, 8.74], [1.03, 2.82, 6.97], [8.28, 7.87, 5.89], [8.28, 0.32, 2.52], [7.72, 1.1, 11.1], [10.42, 7.42, 7.64], [11.14, 11.17, 3.1], [3.79, 4.04, 10.65], [8.37, 4.72, 1.31], [10.31, 8.27, 10.16], [8.61, 6.23, 3.45], [6.52, 3.83, 10.81], [6.21, 8.74, 10.06], [9.54, 10.3, 4.68], [0.79, 3.25, 9.62], [9.83, 3.27, 5.94], [2.44, 0.34, 4.27], [2.96, 2.19, 8.65], [5.55, 2.6, 9.0], [6.09, 6.2, 6.67], [1.92, 4.8, 1.48], [7.05, 8.21, 1.43], [5.0, 8.51, 7.24], [5.97, 7.17, 3.57], [10.33, 8.85, 2.79], [5.38, 1.96, 6.31], [7.25, 6.29, 10.62], [8.79, 9.95, 0.38]], "P": [[10.72, 9.87, 3.8], [10.51, 3.99, 9.73]], "Si": [[9.11, 4.12, 7.1], [8.71, 0.29, 0.91], [11.13, 2.29, 5.85], [4.97, 6.21, 2.6], [6.46, 8.64, 2.83], [0.37, 0.35, 1.53], [10.93, 8.55, 8.69], [5.17, 3.93, 9.86], [3.18, 4.32, 4.36], [10.51, 0.33, 7.89], [4.34, 9.69, 6.37], [4.72, 9.35, 10.27], [7.05, 5.11, 0.5], [6.4, 0.68, 6.21], [1.89, 1.71, 3.56], [2.34, 7.5, 9.53], [1.06, 5.5, 2.68], [8.13, 10.85, 3.99], [2.31, 9.91, 4.26], [8.89, 7.22, 7.21], [3.82, 8.88, 1.97], [1.41, 2.22, 8.42], [9.35, 5.75, 2.11]], "Zr": [[1.99, 4.94, 10.72], [5.63, 4.1, 6.66], [7.7, 1.95, 9.31], [7.39, 6.26, 4.98], [8.15, 8.15, 10.9], [4.46, 0.94, 8.25], [5.85, 7.15, 8.42], [0.16, 8.2, 0.97]]}}, "density": {"method": "The volume that VASP's r²SCAN+rVV10 gave after the learned potential's quench.", "known_error": "It was 4% from the measured density (root mean square) in 45 oxide glasses and dense films.", "g_per_cm3": 2.98}, "thermal_conductivity": {"method": "Calculated by the harmonic theory of Allen and Feldman, in r²SCAN+rVV10 without spin, by our plane-wave PAW DFT code. That relaxed the cell's atoms again at its volume, to 0.003 eV/Å, and found its force constants by perturbation theory, at 500 eV and Γ. They were interpolated to 4×4×4 wavevectors, with the long-ranged forces of the Born charges. A mode's diffusivity sums its couplings to the others by the heat flux, and we gave that sum's delta function a Gaussian's standard deviation of 1.4 meV, which is four spacings of the lower half of the modes. The modes have Bose–Einstein statistics, and the structure is frozen at every temperature. Anharmonicity, the long free paths of sound waves, any electrons' heat and a film's interfaces are left out.", "known_error": "It usually reads low, and it failed its check on films. For about 55 bulk oxide glasses at room temperature, it gave a median 0.8 of the measured value, and 0.65 to 1.1 for eight in ten. About a quarter of those were measured as diffusivities, which we multiplied by our own heat capacities. For 19 oxide and nitride films the median was 0.8 too, but that range was 0.5 to 1.6, and it predicted the changes between one laboratory's films no better than assuming none. In–Zn and In–Ga–Zn oxides read 0.45 to 0.75, and no oxide of Hf or Zr could be checked. Other temperatures are nearly unchecked, and the cold values can be much lower still, as Si₃N₄'s was at 100 K.", "at_300_k_w_per_m_k": 0.7, "along_x_y_and_z_at_300_k_w_per_m_k": [0.784, 0.682, 0.634], "by_temperature_w_per_m_k": {"100 K": 0.371, "150 K": 0.5, "200 K": 0.588, "250 K": 0.652, "300 K": 0.7, "400 K": 0.767, "500 K": 0.81, "600 K": 0.838}}, "dielectric_response": {"method": "Perturbation theory in r²SCAN+rVV10 by our DFT code, on a shifted 2×2×2 mesh, with the ions' part from the harmonic modes at Γ. One soft mode can dominate that part in a cell.", "known_error": "These weren't themselves checked against measurements. In 356 oxide cells both constants were a median 2% above those of a method in VASP, whose static constant erred by about 25% against measured oxides. That one was 1.6 to 1.8 times too high for five of nine films with much La or Zr, and only 0.4 to 0.6 of the four highest measured constants, those of Nb₂O₅, SrTa₂O₆, LaLuO₃ and a bismuth borate.", "electronic_dielectric_constant": 2.66, "static_dielectric_constant": 6.36, "mean_born_charges_e": {"O": -1.8, "P": 3.44, "Si": 3.35, "Zr": 4.56}}, "run_times": ["r²SCAN+rVV10 relaxation, perturbation theory with a field and Allen–Feldman sums in our DFT code (100 atoms): 491 s on 16 vCPUs (AMD EPYC)."]}